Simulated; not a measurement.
{"fragment": "H", "formula": "H", "covered_by": "N(CH3)2*, 3 in the cell, or 3.3 a nm²", "face": "CoAl(110)", "about": "Part of a network of reactions for the thermal atomic layer deposition of CoAl on itself. The slab was cut from the crystal at rev-vdW-DF2's lattice (a = 2.839 Å), and is 6.2 Å thick, with its lowest 50% of atoms held and Al and Co outermost. It's the face that NiAl and RhAl have lowest in rev-vdW-DF2, and its surface energy is 5% above that of CoAl's own lowest, (210), at the middle of the film's range of chemical potentials. In rev-vdW-DF2's tests of this slab with Cl, CO and an adatom, a finer k-mesh than the energies' moved an energy of adsorption by up to 0.02 eV (0.8%), a wider cell (where the site was the same) by 0.006 eV (0.3%), and more held layers by 0.04 eV (1.9%), where the percentages are of those energies' mean size. The clean slab has no moment in rev-vdW-DF2, but r²SCAN+rVV10 has a magnetic state that is 41 meV an atom lower, which isn't used.", "method": "Plane-wave PAW DFT in our DFT code. rev-vdW-DF2 made the structures and vibrations, from starts that learned potentials proposed, and r²SCAN+rVV10, optB88-vdW and RPBE are single points on those structures. optB88-vdW is close kin to rev-vdW-DF2, so their agreement shows little. RPBE has no dispersion, so it binds large fragments too weakly, to the slab and to each other. A star marks what is adsorbed. Energies are electronic, with no zero-point energy unless they say so. PET-MAD ran with D3 dispersion. The slab is Al32Co32, with its lowest 32 atoms held, in a cell of 0.91 nm² by 22.5 Å, with a dipole correction. Its k-mesh is 2×2 shifted for structures and 3×3 shifted for energies, which are extrapolated from a Gaussian smearing of 0.2 eV. Each energy had a search for lower electronic states. rev-vdW-DF2's also tested for a magnet, and the other methods have spin only where it found one. In a bond or a structure the slab's atoms are marked (s) and the layer's (l), and z is from the slab's highest atom under the layer alone. Atoms count as bonded within 1.22 times the sum of their covalent radii plus 0.1 Å, and hollows of different stacking aren't told apart. Wavenumbers are with the slab held still, so by the reduced mass the stretch of a bond to one of its atoms is too low, by up to about half where that atom is much the lighter. The layer is held still too, so the stretch of a heavy atom's bond to one of its light atoms can be several times too low. The layer's copies are spectators, and whatever the equation names is added to them. Every structure has that same count, which stay whole on the slab but are arranged anew, and its energy is taken against the layer alone, as its own search arranged it, which needn't be the lowest way. What is added can squeeze the spectators into the rest of a small cell, which can cost more than on a wide face at this coverage. Only a metal atom that is added, bare or in a complex, may bond to spectators, and not if one of its ligands is their like. Any other bond to one counts as another species, and so as another step. Whether such a layer would form, or last at a process's temperature, isn't tested here.", "the_layer_alone_in_rev-vdW-DF2": {"copies_by_their_bonds": {"N to 1 Al and 1 Co": 2, "H to 1 Co; N to 1 Al and 1 Co": 1}}, "known_errors": ["Against 9 binding energies of H, O and small molecules on Ru, Rh and Ir, derived from measurements, the mean absolute error was 0.33 eV (29% of the mean size) in rev-vdW-DF2, 0.49 (43%) in r²SCAN+rVV10, 0.33 (29%) in optB88-vdW and 0.29 (25%) in RPBE. In rev-vdW-DF2, all of them were too strong. RPBE's error is mostly that of NH₃ and two alkanes, which it binds too weakly or not at all. In rev-vdW-DF2, 7 differences between them of over 0.2 eV (0.61 on average) were 25% off, and 100% had the right sign. So rev-vdW-DF2 missed our pass mark (0.2 eV and 25%, with differences under 50% off and 85% right in sign). Trends between faces are barely tested. No measured case had a halogen, a precursor or a large ligand, or was on Mo or a compound.", "That check is of clean faces. Among spectators only two values were checked, water's binding among O on Ru and CO's barrier to burning among O on Rh (with 0.44 of a layer, against the measured 0.5), and the mean absolute error was 0.18 eV (20% of the mean size) in rev-vdW-DF2, 0.33 (37%) in r²SCAN+rVV10, 0.18 (21%) in optB88-vdW and 0.27 (30%) in RPBE. These are too few for a pass.", "A lower arrangement may exist. A fragment that is no step's reactant has seldom had such a start.", "Of 161 random states and tops on covered faces, a search twice as long from another seed found one lower by over 0.1 eV for 29 (18%), by 1.12 eV at most, and only a higher one for 25. It found one for 1 of the 2 that had none.", "In 14 random cases with no spin in the narrower cells, VASP's r²SCAN+rVV10 gave the saddles' heights over their two ends within 0.008 eV of this program's on average (1.0% of their mean size), and 0.04 eV at worst."], "search": "The learned potential PET-MAD relaxed 72 starts, and then 32 changes to the lowest. Some were set aside, as a spectator broke up (10 starts). Another learned potential relaxed the lowest again. DFT relaxed 5 of the proposed structures.", "reaction": "0.5 H2(g) → H*", "its_energy_eV": {"covered": {"rev-vdW-DF2": -0.75, "r²SCAN+rVV10": -0.9, "optB88-vdW": -0.69, "RPBE": -0.6, "range": "0.30 eV, 41% of their mean size (0.21 eV without RPBE)", "signs": "agree"}, "clean": {"rev-vdW-DF2": -0.74, "r²SCAN+rVV10": -0.85, "optB88-vdW": -0.68, "RPBE": -0.6}}, "rise_from_the_clean_face_eV": {"rev-vdW-DF2": -0.01, "r²SCAN+rVV10": -0.05, "optB88-vdW": -0.01, "RPBE": 0.0, "range": "0.05 eV, of values near zero (0.04 eV without RPBE)", "signs": "too near zero to tell"}, "in_rev-vdW-DF2": {"bonded": "H to 2 Co", "bonded_on_the_clean_face": "H to 2 Co", "bonds_to_the_slab_Å": {"H1–Co(s)": [1.69, 1.71]}, "bader_charge_e": -0.43, "work_function_eV": {"the_layer_alone": 3.53, "with_it": 3.52}, "wavenumbers_cm-1": "408 1006 1138", "to_the_nearest_spectators_Å": ["H1–N(l) 3.12", "H1–H(l) 3.83", "H1–H(l) 3.98"], "structure_Å": "H1 0.00 0.00 0.71; Co(s) -0.88 -1.03 -0.33; Co(s) 0.70 1.17 -0.29; N(l) 2.04 -2.23 1.47; H(l) -2.63 2.08 2.57; H(l) -3.46 -1.42 2.06"}, "run_times": ["a search for a fragment's layers with the learned potential PET-MAD (136 atoms): 5,329 s on 16 vCPUs (AMD EPYC).", "anneals by molecular dynamics, and relaxations with a learned potential, and not DFT (91 atoms): 145 s on one shared H100.", "relaxations with a learned potential, and not DFT, 2 runs (91 to 92 atoms): 1 s each on one shared H100.", "rev-vdW-DF2 relaxation of a slab in our DFT code, 10 runs (91 to 92 atoms): 41 to 133 s each on 16 vCPUs (AMD EPYC, Intel Xeon).", "rev-vdW-DF2 single point on a slab in our DFT code, with a search for lower electronic states, 5 runs (91 to 92 atoms): 16 to 809 s each on 16 vCPUs (AMD EPYC, Intel Xeon).", "a search for a fragment's poses with the learned potential PET-MAD (65 atoms): 48 s on 16 vCPUs (AMD EPYC).", "a search for a fragment's poses among spectators with the learned potential PET-MAD (92 atoms): 296 s on 16 vCPUs (Intel Xeon).", "r²SCAN+rVV10 single point on a slab in our DFT code, with a search for lower electronic states, 2 runs (91 to 92 atoms): 74 to 104 s each on 16 vCPUs (AMD EPYC, Intel Xeon).", "optB88-vdW single point on a slab in our DFT code, with a search for lower electronic states, 2 runs (91 to 92 atoms): 29 to 107 s each on 16 vCPUs (AMD EPYC, Intel Xeon).", "RPBE single point on a slab in our DFT code, with a search for lower electronic states, 2 runs (91 to 92 atoms): 27 to 28 s each on 16 vCPUs (AMD EPYC, Intel Xeon).", "rev-vdW-DF2 force constants of an adsorbate by finite differences in our DFT code (92 atoms): 53 s on 16 vCPUs (AMD EPYC)."]}